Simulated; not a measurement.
{"formula": "Sc2FePd", "space_group": "P4/mmm", "property": "Bader charges", "method": {"name": "r²SCAN, with Bader's analysis of the density", "program": "our DFT code", "known_error": "In our tests on over 100 crystals, our DFT code's and VASP's mean charges of an element differed by 0.01 e in the median, and by about 0.3 e at most, in perchlorates, where our DFT code's match a calculation with all the electrons."}, "notes": ["A Bader charge is not an oxidation state: in a salt it's usually smaller, and in an alloy it also counts how the atoms share the space.", "Our own script averages the atoms' charges, and gives any maximum of the density on a bond between two like atoms of a non-metal or metalloid to those atoms.", "Electrons between the atoms, as in an electride, count as an atom's unless the density has a maximum there.", "The remaining notes are on the crystal's structure and ground state.", "r²SCAN puts the magnetic metals Cr, Fe and Co too low in energy beside many of their compounds, so one that has been made can seem unstable, most of all where that element is among its competing phases.", "r²SCAN can give a metal moments that are too large, or that the real one lacks, and can choose the wrong order."], "values": {"mean_charges_e": {"Sc": 1.45, "Fe": -1.38, "Pd": -1.52}, "mean_basin_volumes_Å3": {"Sc": 11.1, "Fe": 21.6, "Pd": 24.4}}, "structure": {"cell": {"a": 3.227, "c": 6.557}, "sites": [["Sc", "2g", 0, 0, 0.2399], ["Fe", "1c", 0.5, 0.5, 0], ["Pd", "1d", 0.5, 0.5, 0.5]], "relaxed_in": "r²SCAN", "starting_structure": "a calculated one from the Alexandria database"}, "ground_state": {"method": "r²SCAN", "program": "our DFT code", "energy_above_hull_meV_per_atom": 100, "magnetic_order": "ferromagnetic"}, "run_times": {"this_property": ["Our DFT code, r²SCAN single point with Bader charges, 2 runs (4 atoms, 3,072 k-points, spin-polarised): 79 s to 2.9 min each on 4 vCPUs (AMD EPYC)."]}}